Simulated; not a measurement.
{"formula": "PdAl", "space_group": "Pm-3m", "property": "relaxed structure and ground state", "method": {"name": "LDA", "program": "dft", "in_general": "The crystal is relaxed with density functional theory in a plane-wave PAW code, using LDA, the local density approximation, with spin. DFT starts from a learned potential's guess (PET-MAD or PET-OMat) where that lies near the starting structure, and from the starting structure too where the guess goes far. A few collinear magnetic orders are tried wherever a moment survives, and the relaxation keeps the starting symmetry unless such an order lowers it. All this is at 0 K, for perfectly ordered crystals, without zero-point energy, spin–orbit coupling, a Hubbard U or long-range dispersion forces.", "caveats": ["Its PAW files were made for PBE, and in tests two programs' LDA formation energies typically differed by 0.01 eV per atom, and by 0.02 in oxides."]}, "structure": {"cell": {"a": 3.016}, "sites": [["Pd", "1a", 0, 0, 0], ["Al", "1b", 0.5, 0.5, 0.5]], "relaxed_in": "LDA", "starting_structure": "a calculated one from the Materials Project", "before_relaxation": {"space_group": "Pm-3m", "cell": {"a": 3.051}, "sites": [["Pd", "1a", 0, 0, 0], ["Al", "1b", 0.5, 0.5, 0.5]]}}, "values": {"volume_Å3_per_atom": 13.72, "density_g_per_cm3": 8.07, "formation_energy_eV_per_atom": -0.919, "band_gap_eV": 0.0, "magnetic_order": "none"}, "notes_on_the_results": {"notes": ["Relaxed PdAl: space group Pm-3m, 2 atoms in the primitive cell, 13.72 Å³ per atom, 8.07 g/cm³", "Neighbours: Pd has 8 Al at 2.61 Å and 6 Pd at 3.02 Å. Al has 8 Pd at 2.61 Å and 6 Al at 3.02 Å.", "Formation energy: −0.919 eV per atom, from fcc Pd (space group Fm-3m) and fcc Al (space group Fm-3m).", "Magnetism: no moments. No lower state came from starting with parallel spins.", "Band gap (LDA): none, so it is a metal. The density of states at the Fermi level, averaged over about 0.1 eV, is 0.31 per eV per atom."]}, "run_times": {"this_calculation": ["LDA single point, 4 runs (2 atoms): from 3 s (500 k-points, spin-polarised) to 7 s (2,048 k-points, spin-polarised, light settings) on 4 vCPUs, summing to 22 s.", "LDA relaxation, 2 runs (2 atoms): 7 s (3,456 k-points, 4 steps) and 10 s (8,788 k-points, 2 steps) on 4 vCPUs (Intel Xeon).", "LDA single point with band energies (2 atoms, 1,458 k-points, bands at 288 k-points): 6 s on 4 vCPUs (Intel Xeon).", "Together these used 3.0 vCPU-minutes."]}}